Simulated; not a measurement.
{"formula": "Ba3SrSn4O12", "space_group": "Pmmm", "property": "electric field gradients and quadrupole couplings", "method": {"name": "r²SCAN", "program": "dft", "known_error": "In our tests on 74 crystals, 83 quadrupole couplings of various elements lay typically 10% from the measured ones, and within 25% four times in five, though small ones can be far off."}, "notes": ["The gradients are for atoms at rest. Vzz is the tensor's principal value of largest size. A coupling is the size of eQVzz/h, for the isotope's tabulated quadrupole moment Q (Stone, IAEA, INDC(NDS)-0833, 2021). A site's number counts its element's sites in the structure's order.", "Spin–orbit coupling is left out, which can move the gradients at and beside Sn. In our tests it moved some heavy elements' by next to nothing, and Bi's in Bi₂Se₃ by over half.", "The remaining notes are on the crystal's structure and ground state.", "The gap of an oxide of Zn, Cd, In or tetravalent Sn in r²SCAN is often half the real one."], "structure": {"cell": {"a": 4.112, "b": 5.82, "c": 11.631}, "sites": [["Ba", "1a", 0, 0, 0], ["Ba", "2r", 0, 0.5, 0.2518], ["Sr", "1c", 0, 0, 0.5], ["Sn", "1f", 0.5, 0.5, 0], ["Sn", "1h", 0.5, 0.5, 0.5], ["Sn", "2s", 0.5, 0, 0.2521], ["O", "1e", 0, 0.5, 0], ["O", "1g", 0, 0.5, 0.5], ["O", "2q", 0, 0, 0.2552], ["O", "4v", 0.5, 0.2458, 0.378], ["O", "4v", 0.5, 0.2498, 0.1258]], "relaxed_in": "r²SCAN", "starting_structure": "a calculated one from the Materials Project"}, "values": {"sites": {"Ba1": {"Vzz_1e21_V_per_m2": 1.84, "asymmetry": 0.05, "isotope": "137Ba", "quadrupole_coupling_size_MHz": 10.5, "highest_NQR_line_MHz": 5.25}, "Ba2": {"Vzz_1e21_V_per_m2": 1.1, "asymmetry": 0.1, "isotope": "137Ba", "quadrupole_coupling_size_MHz": 6.27, "highest_NQR_line_MHz": 3.14}, "Sr": {"Vzz_1e21_V_per_m2": 0.97, "asymmetry": 0.0, "isotope": "87Sr", "quadrupole_coupling_size_MHz": 7.16, "highest_NQR_line_MHz": 1.19}, "Sn1": {"Vzz_1e21_V_per_m2": -0.52, "asymmetry": 0.64}, "Sn2": {"Vzz_1e21_V_per_m2": -0.92, "asymmetry": 0.01}, "Sn3": {"Vzz_1e21_V_per_m2": 0.19, "asymmetry": 0.77}, "O1": {"Vzz_1e21_V_per_m2": 10.4, "asymmetry": 0.01, "Vzz_axis": "along a (towards a neighbouring Sn)", "isotope": "17O", "quadrupole_coupling_size_MHz": 6.46, "highest_NQR_line_MHz": 1.94}, "O2": {"Vzz_1e21_V_per_m2": 9.79, "asymmetry": 0.1, "Vzz_axis": "along a (towards a neighbouring Sn)", "isotope": "17O", "quadrupole_coupling_size_MHz": 6.06, "highest_NQR_line_MHz": 1.82}, "O3": {"Vzz_1e21_V_per_m2": 10.1, "asymmetry": 0.06, "Vzz_axis": "along a (towards a neighbouring Sn)", "isotope": "17O", "quadrupole_coupling_size_MHz": 6.23, "highest_NQR_line_MHz": 1.87}, "O4": {"Vzz_1e21_V_per_m2": 9.85, "asymmetry": 0.0, "Vzz_axis": "towards a neighbouring Sn", "isotope": "17O", "quadrupole_coupling_size_MHz": 6.1, "highest_NQR_line_MHz": 1.83}, "O5": {"Vzz_1e21_V_per_m2": 10.4, "asymmetry": 0.0, "Vzz_axis": "towards a neighbouring Sn", "isotope": "17O", "quadrupole_coupling_size_MHz": 6.41, "highest_NQR_line_MHz": 1.92}}}, "ground_state": {"method": "r²SCAN", "program": "dft", "energy_above_hull_meV_per_atom": 10, "magnetic_order": "none"}, "notes_on_the_results": {"notes": ["By Löwdin's projections, O1's p orbital along the axis of Vzz holds 1.52 electrons, and the two across it 1.78 each on average; O3's p orbital along the axis of Vzz holds 1.53 electrons, and the two across it 1.78 each on average; O5's p orbital along the axis of Vzz holds 1.52 electrons, and the two across it 1.78 each on average. These counts move charge from anions to cations, so they compare only between sites with like neighbours, and to about 0.03 electron. In our tests such counts followed large changes of a gradient, but not always those of about 10%."]}, "run_times": {"this_property": ["r²SCAN single point with electric field gradients (20 atoms, 140 k-points): 29 s on 4 vCPUs (AMD EPYC).", "r²SCAN single point (20 atoms, 140 k-points): 46 s on 4 vCPUs (AMD EPYC).", "Together these used 5.0 vCPU-minutes."]}}